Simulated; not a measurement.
{"fragment": "C2H2", "formula": "C2H2", "covered_by": "N*, 8 in the cell, or 5.5 a nm²", "face": "θ-CuAl₂(001)", "about": "Part of a network of reactions for the thermal atomic layer deposition of CuAl2 on itself. The slab was cut from the crystal at rev-vdW-DF2's lattice (a = 6.044, c = 4.870 Å), and is 7.1 Å thick, with its lowest 55% of atoms held and Al outermost. In rev-vdW-DF2 it had the lowest surface energy of 29 endings of 9 low-index faces that aren't polar, each in its smallest cell, at chemical potentials midway between those of the film's equilibria with its two neighbouring solids. In rev-vdW-DF2's tests of this slab with Cl, CO and an adatom, a finer k-mesh than the energies' moved an energy of adsorption by up to 0.07 eV (5.8%), a wider cell (where the site was the same) by 0.02 eV (1.8%), and more held layers by 0.10 eV (8.0%), where the percentages are of those energies' mean size. The film is taken to be this form of the crystal, though it may grow in another, or be amorphous.", "method": "Plane-wave PAW DFT in our DFT code. rev-vdW-DF2 made the structures and vibrations, from starts that learned potentials proposed, and r²SCAN+rVV10, optB88-vdW and RPBE are single points on those structures. optB88-vdW is close kin to rev-vdW-DF2, so their agreement shows little. RPBE has no dispersion, so it binds large fragments too weakly, to the slab and to each other. A star marks what is adsorbed. Energies are electronic, with no zero-point energy unless they say so. PET-MAD ran with D3 dispersion. The slab is Al64Cu24, with its lowest 48 atoms held, in a cell of 1.46 nm² by 22.5 Å, with a dipole correction. Its k-mesh is 3×3 for structures and 3×3 for energies, which are extrapolated from a Gaussian smearing of 0.2 eV. Each energy had a search for lower electronic states. rev-vdW-DF2's also tested for a magnet, and the other methods have spin only where it found one. In a bond or a structure the slab's atoms are marked (s) and the layer's (l), and z is from the slab's highest atom under the layer alone. Atoms count as bonded within 1.22 times the sum of their covalent radii plus 0.1 Å, and hollows of different stacking aren't told apart. Wavenumbers are with the slab held still, so by the reduced mass the stretch of a bond to one of its atoms is too low, by up to about half where that atom is much the lighter. The layer is held still too, so the stretch of a heavy atom's bond to one of its light atoms can be several times too low. The layer's copies are spectators, and whatever the equation names is added to them. Every structure has that same count, which stay whole on the slab but are arranged anew, and its energy is taken against the layer alone, as its own search arranged it, which needn't be the lowest way. What is added can squeeze the spectators into the rest of a small cell, which can cost more than on a wide face at this coverage. Only a metal atom that is added, bare or in a complex, may bond to spectators, and not if one of its ligands is their like. Any other bond to one counts as another species, and so as another step. Whether such a layer would form, or last at a process's temperature, isn't tested here.", "the_layer_alone_in_rev-vdW-DF2": {"copies_by_their_bonds": {"N to 3 Al": 8}, "it_rebuilds_the_face": "It moves atoms of the slab by up to about 0.9 Å."}, "known_errors": ["Against 9 binding energies of H, O and small molecules on Ru, Rh and Ir, derived from measurements, the mean absolute error was 0.33 eV (29% of the mean size) in rev-vdW-DF2, 0.49 (43%) in r²SCAN+rVV10, 0.33 (29%) in optB88-vdW and 0.29 (25%) in RPBE. In rev-vdW-DF2, all of them were too strong. RPBE's error is mostly that of NH₃ and two alkanes, which it binds too weakly or not at all. In rev-vdW-DF2, 7 differences between them of over 0.2 eV (0.61 on average) were 25% off, and 100% had the right sign. So rev-vdW-DF2 missed our pass mark (0.2 eV and 25%, with differences under 50% off and 85% right in sign). Trends between faces are barely tested. No measured case had a halogen, a precursor or a large ligand, or was on Mo or a compound.", "That check is of clean faces. Among spectators only two values were checked, water's binding among O on Ru and CO's barrier to burning among O on Rh (with 0.44 of a layer, against the measured 0.5), and the mean absolute error was 0.18 eV (20% of the mean size) in rev-vdW-DF2, 0.33 (37%) in r²SCAN+rVV10, 0.18 (21%) in optB88-vdW and 0.27 (30%) in RPBE. These are too few for a pass.", "A lower arrangement may exist. A fragment that is no step's reactant has seldom had such a start.", "Of 161 random states and tops on covered faces, a search twice as long from another seed found one lower by over 0.1 eV for 29 (18%), by 1.12 eV at most, and only a higher one for 25. It found one for 1 of the 2 that had none.", "In 14 random cases with no spin in the narrower cells, VASP's r²SCAN+rVV10 gave the saddles' heights over their two ends within 0.008 eV of this program's on average (1.0% of their mean size), and 0.04 eV at worst."], "search": "The learned potential PET-MAD relaxed 120 starts, and then 64 changes to the lowest. Some were set aside, as it bonded to a spectator (10 starts). Another learned potential relaxed the lowest again. DFT relaxed 5 of the proposed structures.", "reaction": "C2H2(g) → C2H2*", "its_energy_eV": {"covered": {"rev-vdW-DF2": -2.2, "r²SCAN+rVV10": -2.39, "optB88-vdW": -2.34, "RPBE": -1.39, "range": "1.00 eV, 48% of their mean size (0.19 eV without RPBE)", "signs": "agree"}, "clean": {"rev-vdW-DF2": -2.22, "r²SCAN+rVV10": -2.47, "optB88-vdW": -2.25, "RPBE": -1.73}}, "rise_from_the_clean_face_eV": {"rev-vdW-DF2": 0.03, "r²SCAN+rVV10": 0.08, "optB88-vdW": -0.09, "RPBE": 0.35, "range": "0.44 eV, 320% of their mean size (0.17 eV without RPBE)", "signs": "differ"}, "in_rev-vdW-DF2": {"bonded": "C to 2 Al; C to 1 Al", "bonded_on_the_clean_face": "C to 2 Al (×2)", "bonds_to_the_slab_Å": {"C1–Al(s)": [2.03, 2.18], "C3–Al(s)": [2.0]}, "own_bonds_Å": {"C1–H2": 1.11, "C1–C3": 1.39, "C3–H4": 1.1}, "bader_charge_e": -1.67, "bader_charges_e": {"C1": -1.05, "H2": 0.02, "C3": -0.67, "H4": 0.04}, "work_function_eV": {"the_layer_alone": 4.95, "with_it": 4.5}, "to_the_nearest_spectators_Å": ["C3–N(l) 3.29", "C1–N(l) 3.68", "H2–N(l) 3.99"], "structure_Å": "C1 0.00 0.00 0.89; H2 -0.60 -0.51 1.67; C3 0.66 1.18 1.23; H4 0.46 1.63 2.22; Al(s) 0.85 -1.01 -0.65; Al(s) -1.62 1.08 -0.10; Al(s) 1.95 1.99 -0.07; N(l) 3.63 2.40 0.51; N(l) -2.82 2.35 0.54; N(l) -2.61 -3.74 0.49"}, "doubts": ["Some of these results are doubtful; see the notes after them."], "notes_on_the_results": {"doubts": ["C2H2*, with the layer, moves an atom of the slab by about 1.44 Å, so it doesn't simply lie on the face as that was cut.", "In rev-vdW-DF2 1 of 5 starts of C2H2* didn't stay as they were. The lowest of those moved an atom of the surface by 1.8 Å, 0.09 eV above the given state."]}, "run_times": ["a search for a fragment's layers with the learned potential PET-MAD (112 atoms): 2,345 s on 16 vCPUs (AMD EPYC).", "anneals by molecular dynamics, and relaxations with a learned potential, and not DFT (96 atoms): 102 s on one shared H100.", "relaxations with a learned potential, and not DFT, 2 runs (96 to 100 atoms): 1 to 2 s each on one shared H100.", "rev-vdW-DF2 relaxation of a slab in our DFT code, 10 runs (96 to 100 atoms): 65 to 250 s each on 16 vCPUs (AMD EPYC, Intel Xeon).", "rev-vdW-DF2 single point on a slab in our DFT code, with a search for lower electronic states, 4 runs (96 to 100 atoms): 56 to 520 s each on 16 vCPUs (AMD EPYC).", "a search for a fragment's poses with the learned potential PET-MAD (92 atoms): 140 s on 16 vCPUs (AMD EPYC).", "a search for a fragment's poses among spectators with the learned potential PET-MAD (100 atoms): 461 s on 16 vCPUs (AMD EPYC).", "r²SCAN+rVV10 single point on a slab in our DFT code, with a search for lower electronic states, 2 runs (96 to 100 atoms): 107 to 280 s each on 16 vCPUs (AMD EPYC, Intel Xeon).", "optB88-vdW single point on a slab in our DFT code, with a search for lower electronic states, 2 runs (96 to 100 atoms): 40 to 205 s each on 16 vCPUs (AMD EPYC, Intel Xeon).", "RPBE single point on a slab in our DFT code, with a search for lower electronic states, 2 runs (96 to 100 atoms): 28 to 40 s each on 16 vCPUs (AMD EPYC).", "rev-vdW-DF2 force constants of an adsorbate by finite differences in our DFT code (100 atoms): 582 s on 16 vCPUs (AMD EPYC)."]}